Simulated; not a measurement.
{"formula": "SrZn2F6", "space_group": "P-31m", "property": "surface energy and band edges", "of": {"face": "(1 1 -2 0)", "termination": "2 F, with F at 0.25 Å beneath it as cut"}, "method": {"name": "r²SCAN on a slab, with HSE06 for the band edges that are marked so", "program": "dft", "known_error": "In our tests on ten faces, ionisation energies were on average 0.4 eV off in HSE06 and 0.8 in r²SCAN, and up to 1.1 and 1.7 too low (MgO), and seven faces' affinities 0.3 and 0.4 eV off on average, and up to 0.9 and 1.2; the surface energy is untested."}, "notes": ["The band edges are the crystal's own, and leave out the face's states in the gap.", "The cut breaks 8.3 Zn–F (2.03 Å) and 4.2 Sr–F (2.44 Å) bonds per nm², for the two new faces together.", "The slab is bare and stoichiometric. A learned potential (PET-OMat) chose its cut and starting positions, from which r²SCAN relaxed it, with its middle held. A reconstruction may have been missed.", "The remaining notes are on the crystal's structure and ground state.", "The gap of a halide in r²SCAN is typically 25 to 35% too narrow, by our tests."], "caution": "Some of these results are doubtful; see the notes after them.", "values": {"surface_energy_J_per_m2": 0.63, "ionisation_energy_eV": 8.36, "electron_affinity_eV": 3.0, "ionisation_energy_hse06_eV": 9.7, "electron_affinity_hse06_eV": 2.57, "gap_at_face_eV": 4.94, "filled_surface_states_above_valence_top_eV": 0.43, "tensile_surface_stress_averaged_over_directions_N_per_m": 0.5, "outer_atoms_move_out_from_slab_middle_A": {"F": -0.14}}, "structure": {"cell": {"a": 5.308, "c": 5.215}, "sites": [["Sr", "1a", 0, 0, 0], ["Zn", "2d", "1/3", "2/3", 0.5], ["F", "6k", 0.3648, 0, 0.2853]], "relaxed_in": "r²SCAN", "starting_structure": "a calculated one from the Alexandria database", "slab": {"atoms": 54, "thickness_A": 15.9, "surface_cell": {"a": 5.21, "b": 9.19, "gamma": 90.0}}}, "ground_state": {"method": "r²SCAN", "program": "dft", "energy_above_hull_meV_per_atom": 13, "magnetic_order": "none"}, "notes_on_the_results": {"notes": ["The surface stress isn't converged with thickness: a thinner slab gives 0.1 N/m."]}, "run_times": {"this_property": ["The learned potential PET-OMat, first guess at the structure, which DFT may not use (9 atoms): 9 s on 4 vCPUs (AMD EPYC).", "The learned potential PET-OMat, screening and relaxations of candidate slabs, 3 runs (at most 128 atoms): from 48 s (1 face) to 6.9 min (12 faces) on 16 vCPUs (Intel Xeon), summing to 8.7 min.", "r²SCAN relaxation in a fixed cell, 8 runs (cell with vacuum): from 13 s (27 atoms, 12 k-points, 5 steps) to 67 s (90 atoms, 8 k-points, 5 steps) on 16 vCPUs (AMD EPYC), summing to 4.6 min.", "r²SCAN single point, 8 runs (cell with vacuum): from 11 s (27 atoms, 12 k-points) to 43 s (90 atoms, 8 k-points) on 16 vCPUs (AMD EPYC), summing to 2.5 min.", "r²SCAN single point, 8 runs: from 8 s (9 atoms, 96 k-points) to 28 s (27 atoms, 16 k-points, cell with vacuum) on 4 vCPUs (AMD EPYC), summing to 1.8 min.", "r²SCAN single point with band energies, 4 runs (cell with vacuum): from 36 s (54 atoms, 12 k-points, bands at 18 k-points) to 87 s (45 atoms, 16 k-points, bands at 38 k-points) on 16 vCPUs, summing to 3.9 min.", "r²SCAN single point with band energies (9 atoms, 4×4×4 k-mesh, bands at 1 k-point): 5 s on 4 vCPUs (AMD EPYC).", "HSE06 single point with band energies (9 atoms, 4×4×4 k-mesh, bands at 1 k-point): 9 s on 16 vCPUs (AMD EPYC).", "HSE06 single point, 4 runs (cell with vacuum): from 18 s (27 atoms, 9 k-points) to 74 s (54 atoms, 6 k-points) on 16 vCPUs (AMD EPYC), summing to 2.9 min.", "Together these used 6.2 vCPU-hours.", "These runs were for 4 cuts of its faces together."]}}